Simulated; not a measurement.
{"formula": "HgCd3Te4", "space_group": "P-43m", "property": "point defect", "of": {"defect": "Cd on Hg's site"}, "method": {"name": "HSE06 supercell at one k-point, with the atoms held where r²SCAN+rVV10 left them after a search in PBEsol, and corrected for its size", "program": "VASP 6.6.1, with our DFT code for the band gap and the permittivities, and pydefect 0.10.1 for the correction", "known_error": "This sort of defect wasn't checked systematically, but donors' levels deeper than 0.1 eV were 0.3 eV from measured ones on average, and anion vacancies' 0.5 eV."}, "notes": ["Charges from +2 to −2 were calculated, in a supercell of 48 atoms whose images lie 11.3 Å apart. There, at one mean-value k-point, away from Γ, VASP relaxed 14 defect structures with PBEsol, and then, with r²SCAN+rVV10, the best at each charge that the defect held. A relaxation stops, often at its first step in the second functional, once it is predicted to gain under 4 meV more in the first or 8 meV in the second, and that gain is counted. One that runs out of steps may have up to 50 meV left. The size correction (after Kumagai and Oba) uses a static permittivity of 13.2.", "An electron that might trap itself beside it wasn't sought. Only the nearest neighbours are listed, so longer bonds may be left out.", "The remaining notes are on the crystal's structure and ground state.", "The ground state's two gaps alone don't show whether spin–orbit coupling has inverted the bands.", "Without spin–orbit coupling, a narrow gap in r²SCAN+rVV10 of a compound of Sb, Te, Hg or Tl can be too wide as well as too narrow.", "With spin–orbit coupling a gap in r²SCAN+rVV10 is usually too narrow, unless the bands are inverted, so it needn't be nearer the real one than the gap without."], "caution": "Some of these results are doubtful; see the notes after them.", "structure": {"cell": {"a": 6.519}, "sites": [["Hg", "1a", 0, 0, 0], ["Cd", "3c", 0, 0.5, 0.5], ["Te", "4e", 0.2506, 0.2506, 0.2506]], "relaxed_in": "r²SCAN+rVV10", "starting_structure": "an ordered model of a disordered alloy, made by putting other elements into a structure from the Materials Project or the Crystallography Open Database and relaxing it with the learned potential PET-OMat"}, "values": {"host_band_gap_eV": 1.12, "stable_charges": [0], "transition_levels": []}, "ground_state": {"method": "r²SCAN+rVV10", "program": "our DFT code", "energy_above_hull_meV_per_atom": 4, "magnetic_order": "none"}, "notes_on_the_results": {"notes": ["VASP then ran HSE06 on one of the defect's structures and on the perfect cell, with the atoms held. Those are the states that were stable in r²SCAN or might become so, and the hybrid hasn't tested any other charge. The valence-band top is the perfect cell's highest level, moved by r²SCAN's step from its k-point to the true top, and the gap of 1.1 eV is HSE06's by our DFT code. These values leave out spin–orbit coupling, which narrows the ground state's gap by 0.26 eV.", "The defect is neutral at every Fermi level, with no level found in the gap. No positive state was found to be stable in the gap. No negative state was found to be stable in the gap.", "Counting from the valence-band top, the study from r²SCAN+rVV10's energies, in the same gap, has no level in the gap.", "At a charge of 0, it has 4 Te at 2.82 Å, where Hg had 4 Te at 2.83 Å.", "Another form of this crystal is 1 meV per atom lower, so this one may be unstable to a distortion that this supercell can't hold."]}, "run_times": {"this_property": ["Our DFT code, r²SCAN single point, 2 runs (8 atoms): 6 s (32 k-points) and 10 s (128 k-points) on 4 vCPUs (AMD EPYC).", "Our DFT code, r²SCAN single point with band energies, 3 runs (8 atoms, 5×5×5 k-mesh): from 9 s (bands at 2 k-points) to 16 s (bands at 36 k-points) on 4 vCPUs (AMD EPYC), summing to 35 s.", "Our DFT code, HSE06 single point (8 atoms, 54 k-points): 28 s on 16 vCPUs (AMD EPYC).", "Our DFT code, r²SCAN DFPT Γ-point phonons, permittivity and Born charges with their ground state (8 atoms, 128 k-points, 128-point k-mesh for the density and further k-points of its own for the field's response): 70 s on 16 vCPUs (AMD EPYC).", "pydefect, finite-size charge corrections, 13 runs: 2 to 3 s each on 4 vCPUs (AMD EPYC), summing to 34 s.", "Its runs, timed or not, include those on the perfect crystal, and the semilocal search for the defect's structures."]}}